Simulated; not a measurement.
{"formula": "FeGeOTe", "space_group": "P2_12_12_1", "property": "infrared spectrum", "method": {"name": "r²SCAN, from the harmonic vibrations at Γ and the Born charges, with those charges from Berry phases, and with the electronic permittivity in PBEsol+U (U = 3.5 eV on Fe)", "program": "dft", "known_error": "In our tests of r²SCAN on 200 measured infrared and Raman lines of 41 crystals, half of the frequencies were within 1.6% and nine in ten within 7%, soft ones worst, but no intensity was compared with a measurement; none of those tests was on a magnet."}, "notes": ["By symmetry, the optical modes are 12A, seen in Raman spectra alone; and 11B1 + 11B2 + 11B3, seen in both Raman and infrared spectra.", "Only a few kinds of bond are examined in naming a mode's motion, so it may also stretch others.", "The lines are at their harmonic, transverse frequencies, and a negative one is imaginary. Stability away from Γ wasn't calculated. Intensities are areas, averaged over directions and for a mole of the formula as it's written. A relative one has the largest as 100, and is null where symmetry forbids the line. Brackets give the direction of the field that is absorbed. Only the main shares of the kinetic energy are given.", "The values leave out spin–orbit coupling.", "The remaining notes are on the crystal's structure and ground state.", "r²SCAN can choose the wrong magnetic order, or give one to a crystal that really has none."], "caution": "Some of these results are doubtful; see the notes after them.", "structure": {"cell": {"a": 5.89, "b": 6.709, "c": 8.374}, "sites": [["Fe", "4a", 0.0305, 0.1964, 0.0041], ["Ge", "4a", 0.0632, 0.6468, 1.026], ["O", "4a", 0.2375, 0.4178, 1.0142], ["Te", "4a", 0.255, 0.0178, 0.749]], "relaxed_in": "r²SCAN", "starting_structure": "a calculated one from the Open Quantum Materials Database"}, "values": {"infrared_active_lines": 33, "strongest_line_cm-1": null}, "ground_state": {"method": "r²SCAN", "program": "dft", "energy_above_hull_meV_per_atom": 229, "magnetic_order": "antiferromagnetic"}, "notes_on_the_results": {"notes": ["Those differ slightly, which adds to the error of any difference between the runs, and can by itself fail a check.", "HSE06 gave no electronic permittivity. The response to a field didn't converge with the k-points of our usual mesh, and no finer one was run. So PBEsol stood in for HSE06, with a U of 3.5 eV on Fe. In our tests PBEsol+U's value was 8 to 34% above HSE06's in seven magnets, and 81% in one with a narrow gap, so it doesn't compare well with another crystal's in HSE06. In r²SCAN the least direct gap is only 0.18 eV, under our limit of 0.3 eV, below which the response to a field may not be converged. In PBEsol+U the least direct gap is only 0.13 eV, under our limit of 0.3 eV, below which the response to a field may not be converged. So the spectrum's numbers are only as calculated, and the instability is unsure too. None but the number of lines counts as a value.", "The Born charges, as means over directions and each element's atoms, are 2.64 for Fe, 3.80 for Ge, −2.81 for O and −3.63 for Te. A line's dipole needn't follow from the mean Born charges, since their principal values run from 2.16 to 3.25 for Fe, from 2.81 to 5.02 for Ge, from −5.24 to −1.12 for O and from −6.43 to −2.09 for Te.", "An imaginary frequency means that in r²SCAN the crystal would distort along that vibration. Moving the atoms along the vibration at 46i cm⁻¹ would lower the space group to P2_1.", "The highest longitudinal wave lies at 625 cm⁻¹.", "The remaining notes are on the crystal's structure and ground state.", "Without a U, the gap in r²SCAN of a compound with moments on an open d shell can be several times too narrow."]}, "run_times": {"this_property": ["r²SCAN finite-difference Γ-point phonons with their ground state (16 atoms, 120 k-points, spin-polarised): 29 min on 16 vCPUs (Intel Xeon).", "r²SCAN single point with Berry-phase polarisation, 25 runs (16 atoms, 210 k-points, spin-polarised): 41 s to 2.2 min each on 16 vCPUs, summing to 30 min.", "HSE06 single point (16 atoms, 24 k-points, spin-polarised): 91 s on 16 vCPUs (Intel Xeon).", "HSE06 DFPT permittivity and Born charges with their ground state (16 atoms, 24 k-points, spin-polarised): 43 min on 32 vCPUs (AMD EPYC).", "PBEsol+U single point, 4 runs (16 atoms, spin-polarised): from 8 s (24 k-points, light settings) to 26 s (36 k-points) on 4 vCPUs, summing to 67 s.", "PBEsol+U single point (16 atoms, 120 k-points, spin-polarised): 12 s on 16 vCPUs (AMD EPYC).", "PBEsol+U search for the lowest filling of the orbitals, 2 runs (16 atoms, 8 k-points, spin-polarised, light settings): 7 to 39 s each on 4 vCPUs.", "PBEsol+U single point with band energies, 6 runs (16 atoms, 120 k-points, spin-polarised): from 28 s (bands at 47 k-points) to 64 s (bands at 125 k-points) on 16 vCPUs, summing to 4.2 min.", "PBEsol+U DFPT permittivity and Born charges with their ground state (16 atoms, 120 k-points, 1,680-point k-mesh for the field's response in a reduced basis, spin-polarised): 22 min on 32 vCPUs (Intel Xeon).", "PBEsol+U DFPT permittivity and Born charges with their ground state (16 atoms, 420 k-points, further k-points of its own for the field's response, spin-polarised): 52 min on 16 vCPUs (Intel Xeon).", "Together these used 66 vCPU-hours."]}}